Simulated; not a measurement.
{"formula": "TiFeCoGa", "space_group": "F-43m", "property": "spin–orbit splittings at the band edges", "method": {"name": "r²SCAN with spin–orbit coupling", "program": "dft", "known_error": "In our tests on 11 semiconductors with no atom heavier than tellurium, r²SCAN's split-off energies were typically 5% under the measured ones (in Carrier and Wei, arXiv:cond-mat/0403409), while its gaps are usually too narrow, and its spin splittings have had only one test against measurement (Sakano et al., arXiv:1205.3005)."}, "notes": ["The bands, and so the gap, were made self-consistent with spin–orbit coupling, with no atom moved.", "Coordinates of k are in the reciprocal axes of the conventional cell.", "The remaining notes are on the crystal's structure and ground state.", "r²SCAN puts the magnetic metals Cr, Fe and Co too low in energy beside many of their compounds, so one that has been made can seem unstable, most of all where that element is among its competing phases.", "In an intermetallic compound, boride, carbide or silicide of a transition metal, the gap in r²SCAN can be too wide as well as too narrow."], "values": {"r²SCAN_gap_without_the_coupling_eV": 0.09, "r²SCAN_gap_with_the_coupling_eV": 0.07, "valence_top_at": "Γ", "conduction_bottom_at": "near k = (0.33, 0, 0)", "valence_split_off_energy_eV": 0.025, "valence_spin_splitting_meV": 0, "valence_spin_splitting_coefficient_α_eV_Å": "under 0.05", "conduction_spin_splitting_meV": 0}, "structure": {"cell": {"a": 5.758}, "sites": [["Ti", "4a", 0, 0, 0], ["Fe", "4c", 0.25, 0.25, 0.25], ["Co", "4d", 0.75, 0.75, 0.75], ["Ga", "4b", 0.5, 0.5, 0.5]], "relaxed_in": "r²SCAN", "starting_structure": "a calculated one from the Materials Project"}, "ground_state": {"method": "r²SCAN", "program": "dft", "energy_above_hull_meV_per_atom": 43, "magnetic_order": "none"}, "notes_on_the_results": {"notes": ["Without the coupling, the valence edge at Γ is a threefold level. With it, the edge there is twofold, counting spins, and a fourfold level lies 25 meV lower, which is the split-off energy. The coupling has the reverse of its sign in p orbitals, so papers often give this energy a minus sign.", "Without the coupling, the conduction edge isn't a threefold level that lies clear of the other bands, so it gets no split-off energy.", "Spins at the valence edge: the band's two branches lie within 1 meV of each other. Near Γ they have no splitting that is linear in k, or one with a coefficient under 0.05 eV Å.", "Spins at the conduction edge: the band's two branches lie within 1 meV of each other. The edge is a valley away from the k-points at which time reversal makes them meet, so it has no linear coefficient."]}, "run_times": {"this_property": ["r²SCAN+SOC single point with band energies (4 atoms, 8×8×8 k-mesh, with a search for the band edges over many further k-points): 15 s on 4 vCPUs (AMD EPYC)."]}}